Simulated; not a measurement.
{"formula": "CdAs2", "space_group": "I4_122", "property": "large polarons", "method": {"name": "r²SCAN+rVV10, by Fröhlich's model and Feynman's solution of it, from the band masses, the Born charges and the vibrations at Γ, with the response to a field in r²SCAN", "program": "dft", "known_error": "In our tests on six simple semiconductors and halides, the electrons' coupling lay within 20% of the value that follows from measurements in five (listed by Devreese, arXiv:cond-mat/0004497) and was half of it in CuCl (whose measured phonon we took from memory), and holes, edges of d or f bands and compounds of Pb, Bi or Po weren't tested."}, "notes": ["Spin–orbit coupling is left out. Where the edge is made of the p, d or f levels of As, it can change a mass severalfold, and the other values change with the mass.", "Masses are in electron masses, at the polar phonons' energy from each band edge, and α is the Fröhlich coupling. The model leaves out short-range forces, which can trap a carrier whatever its α.", "Here k is in the reciprocal vectors of the cell that is given."], "caution": "Some of these results are doubtful; see the notes after them.", "structure": {"cell": {"a": 7.98, "c": 4.693}, "sites": [["Cd", "4a", 0, 0, 0], ["As", "8f", 0.4397, 0.25, 0.125]], "relaxed_in": "r²SCAN+rVV10", "starting_structure": "a calculated one from the Materials Project"}, "values": {"electron_frohlich_coupling": 0.414, "electron_polaron_binding_meV": 5.6, "electron_polaron_mass_m_e": 0.24, "hole_frohlich_coupling": 0.373, "hole_polaron_binding_meV": 5.1, "hole_polaron_mass_m_e": 0.22, "mean_longitudinal_polar_phonon_meV": 14}, "ground_state": {"method": "r²SCAN+rVV10", "program": "dft", "energy_above_hull_meV_per_atom": 0, "magnetic_order": "none"}, "notes_on_the_results": {"notes": ["ε∞ is 12.46 and ε₀ is 17.7, and 1/ε∞ − 1/ε₀, as a mean over directions, is 0.0240. The longitudinal polar modes that screen most lie between 7 and 26 meV. One mean stands for them only roughly.", "Electrons, at Γ: the conductivity mass is 0.22, and α uses ⟨√m⟩² = 0.26. Summed over the polar modes, α is 0.41, and with a mean phonon of 13 meV the length √(ħ/2mω) is 33.1 Å. The polaron is bound by 5.6 meV, and its mass is 0.24. With the band's anisotropy, the coupling is taken to add to the polaron's mass as α = 0.47 would in a round band. By direction and band, the masses run from about 0.11 to 0.46 or more, so one mass stands for them only roughly. Another valley, 0.09 eV further from the gap, is left out.", "Holes, at the zone-boundary point k = (1, 0, 0): the conductivity mass is 0.20, and α uses ⟨√m⟩² = 0.22. Summed over the polar modes, α is 0.37, and with a mean phonon of 14 meV the length √(ħ/2mω) is 36.1 Å. The polaron is bound by 5.1 meV, and its mass is 0.22.", "With so narrow a calculated gap, ε∞ and a light band's mass can be far off, and the polarons' values with them.", "The remaining notes are on the crystal's structure and ground state.", "At its size, the gap in r²SCAN+rVV10 is typically 20 to 40% too narrow, by our tests, and can be under half the real one."]}, "run_times": {"this_property": ["r²SCAN+rVV10 finite-difference Γ-point phonons with their ground state (6 atoms, 160 k-points): 72 s on 16 vCPUs (AMD EPYC).", "r²SCAN DFPT permittivity and Born charges with their ground state (6 atoms, 160 k-points, 1,440-point k-mesh for the field's response in a reduced basis): 8.9 min on 4 vCPUs (AMD EPYC).", "r²SCAN+rVV10 single point with band energies, 8 runs (6 atoms, 160 k-points): from 13 s (bands at 17 k-points) to 23 s (bands at 49 k-points) on 4 vCPUs (AMD EPYC), summing to 2.3 min.", "Together these used 64 vCPU-minutes."]}}